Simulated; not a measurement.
{"property": "core-level binding energies and their shifts (XPS)", "surface": "bare Mo(110)", "species": "What this step leaves on the surface.", "step": "Dissociative adsorption, on bare Mo(110): RuCp₂ dissociates at its bond to Cp", "equation": "RuCp₂ → Ru(C₅H₅)* + C₅H₅*", "notation": "A star marks what is bound to the surface. Cp is cyclopentadienyl.", "molecules": ["RuCp₂, bis(cyclopentadienyl)ruthenium"], "structure_from": "r²SCAN+rVV10 in our DFT code relaxed it, after a search with a learned potential. In that functional the step's energy is -4.48 eV, where a negative one is downhill. That doesn't show that the step occurs, and the product may have lower forms.", "series": ["Core levels after a step on several surfaces: RuCp₂ dissociates at its bond to Cp, changing the surface", "Core levels after a step on bare Mo(110): M(C₅H₅)₂ dissociates at its bond to Cp, changing the central atom M"], "slab": "The slab was cut from the bulk crystal, with 4 atomic layers. The lowest 2 are held at the bulk's places. Here its cell has 64 Mo, Ru, 10 C and 10 H in all, on 1.12 nm², which makes 0.89 of the added species per nm².", "definition": "A binding energy is the energy that takes one electron out of that atom's core shell, with the other electrons relaxed and the nuclei held, as in the main line of an X-ray photoelectron spectrum (XPS). It counts from the Fermi level. For a shift from a gas, the clean face's work function is added. A shift is this line less the other, so that a positive one is a higher binding energy. Its initial-state part is the change in the depth of the shell's Kohn–Sham level without a hole, and its final-state part is the rest, which is negative where the hole is better screened. Satellites, multiplets and vibrations are left out.", "method": "Plane-wave PAW DFT in VASP 6.6.1, in r²SCAN, RPBE and PBEsol, all on that one structure, with a cutoff of 450 eV, real-space projectors, Gaussian smearing of 0.15 eV, a Γ-centred 3×3 mesh, and the Coulomb kernel cut off across the vacuum. The PAW files are Mo_sv, Ru, C and H. Each energy is the difference of two self-consistent total energies, with and without the hole (ΔSCF). The hole is spherical and has no spin, and the rest of the core is frozen. The runs have no spin. The electron goes to the Fermi level. Our own classical correction, for a charge and its mirror image with the calculated dipole, takes out the repulsion of the hole's periodic images. Charges are Bader's, from critic2, and count the hole's own. They're only a rough guide to a shift, since a hole makes its atom's basin swell, and the border between two atoms of one element moves easily. So a species' gain of Bader electrons overstates what the hole draws from the slab, most of all where its atom is bonded to the surface. A bond here is a distance within about 0.4 Å of the sum of two covalent radii.", "scale": "The calculation gives only differences, so each functional is made to match one measured line of each element, which no shift depends on: Ru 3d5/2 at 280 eV from the Fermi level in ruthenium (as given by the X-Ray Data Booklet); C 1s at 290.84 eV in CH4 gas (as given by Wang and Chong, 2025); Mo 3d5/2 at 227.9 eV from the Fermi level in molybdenum (as given by the X-Ray Data Booklet).", "known_errors": "Our lab check was on faces of metals, clean and with atoms or small molecules. r²SCAN missed 19 measured shifts of the substrate's own top atoms by 0.07 eV on average, or 20% of their mean size (RPBE by 0.06 eV and PBEsol by 0.06 eV), and by 0.1 at most, and had the right sign in 15 of the 15 of 0.2 eV or more. It missed 34 binding energies by 0.20 eV on average, or 0.05% (RPBE by 0.26 eV and PBEsol by 0.27 eV), and by 0.7 at most. In a change of those from one species or surface to another it missed by 0.29 eV, or 23% of the changes' mean size. That met our own marks. It had no case like this one, with such a species on this sort of substrate, so these values' errors may be larger. A transition metal's own line in a compound is less sure: r²SCAN missed 6 measured shifts of Ti, Cr, Fe and Co between gases by 0.45 eV on average, or 18% (HSE06 by 0.30 eV). The scale of Ru is set in a metallic crystal, and carries over to other materials less well. On such scales r²SCAN's binding energies of gases were off from measurements by -0.1 to +0.1 eV for Sn, -1.2 to -0.3 eV for Ti, -1.1 to -0.3 eV for Cr, +0.3 to +0.4 eV for Fe and +0.2 to +0.9 eV for Co (at most 0.3%), and no other element was tested. A distance between such a line and another element's has that error too, and shifts between like compounds should be surer. On the molecules by which we chose the PAW files, r²SCAN's shifts differed on average from those of all-electron PySCF, whose whole core relaxes, by 0.34 eV for Ru (5%; 3 molecules; 0.07 eV in the final-state part alone), 0.05 eV for C (1%; 10 molecules; 0.03 eV in the final-state part alone) and 0.17 eV for Mo (3%; 4 molecules; 0.04 eV in the final-state part alone). In tests on Al, Cu or Ru, a line moved by 0.02 eV on average and 0.07 at most with the holes twice as far apart, at the same coverage (6 holes, in PBEsol); by 0.01 eV on average and 0.02 at most with a finer k-mesh (6 holes, in PBEsol); by 0.04 eV on average and 0.14 at most with a cutoff of 600 eV and exact projectors (6 holes, in r²SCAN). At the top of a tall species the holes' distance moved one by 0.11 eV. No thicker slab of a metal was tested. No shift of a surface species from a free molecule was checked against measurements, and such a one also has the error of the face's vacuum level. The lines are for this coverage, and include the field of the species in the other cells. In three PBEsol tests outside metals, a quarter of the coverage moved a line by 0.14 to 0.37 eV, or 14 to 27% of the species' change to the vacuum level. A line also depends on its structure: bonds 0.02 Å shorter moved one molecule's Hf 4f by 0.22 eV.", "substrate": {"about": "Its own lines are of a hole in a supercell of 64 atoms of the bulk crystal, at the slab's calculated lattice. The scales' crystals have lattices of their own, so even a pure metal's line can differ a little from the one that sets its scale.", "binding_energy_eV": {"Mo 3d5/2": {"r²SCAN": 227.9, "RPBE": 227.9, "PBEsol": 227.9}}, "clean_face's_work_function_eV": {"r²SCAN": 4.63, "RPBE": 4.45, "PBEsol": 4.74}, "work_function_with_the_species_in_r²SCAN_eV": 3.87}, "lines": [{"line": "Ru 3d5/2", "atom": "Ru1", "which_is": "Ru in C5H5Ru, bonded to 5 C, and to 4 Mo of the surface", "atoms_like_it_with_itself": 1, "bond_lengths_ang": {"C": [2.3, 2.31, 2.31, 2.33, 2.34], "surface Mo": [2.41, 2.42, 2.86, 2.87]}, "height_over_the_clean_face's_outermost_heavy_atom_ang": 1.9, "binding_energy_eV": {"r²SCAN": 279.58, "RPBE": 279.57, "PBEsol": 279.56}, "shifts": [{"from": "free RuCp2's Ru bonded to 10 C", "eV": {"r²SCAN": -1.56, "RPBE": -1.64, "PBEsol": -1.42}, "initial-state_part_in_r²SCAN_eV": 1.51, "final-state_part_in_r²SCAN_eV": -3.07}], "in_r²SCAN": {"bader_charge_without_and_with_the_hole_e": [-0.29, -0.51], "species'_gain_of_bader_electrons_with_the_hole": 1.13, "correction_for_the_hole's_images_already_included_eV": 0.0}}, {"line": "C 1s", "atom": "C2", "which_is": "C in C5H5, bonded to H and 2 C, and to 2 Mo of the surface", "atoms_like_it_with_itself": 4, "bond_lengths_ang": {"H": [1.08], "C": [1.47, 1.49], "surface Mo": [2.35, 2.51]}, "height_over_the_clean_face's_outermost_heavy_atom_ang": 2.0, "binding_energy_eV": {"r²SCAN": 284.24, "RPBE": 284.27, "PBEsol": 284.39}, "shifts": [{"from": "free RuCp2's C bonded to H, 2 C and Ru", "eV": {"r²SCAN": -1.21, "RPBE": -1.3, "PBEsol": -1.09}, "initial-state_part_in_r²SCAN_eV": 1.38, "final-state_part_in_r²SCAN_eV": -2.59}], "in_r²SCAN": {"bader_charge_without_and_with_the_hole_e": [-0.29, -1.21], "species'_gain_of_bader_electrons_with_the_hole": 0.85, "range_of_the_like_atoms'_initial-state_shifts_from_this_one_eV": [-0.06, 0.18], "correction_for_the_hole's_images_already_included_eV": 0.0}}, {"line": "C 1s", "atom": "C3", "which_is": "C in C5H5, bonded to H and 2 C, and to Mo of the surface", "atoms_like_it_with_itself": 1, "bond_lengths_ang": {"H": [1.08], "C": [1.44, 1.44], "surface Mo": [2.25]}, "height_over_the_clean_face's_outermost_heavy_atom_ang": 2.3, "binding_energy_eV": {"r²SCAN": 284.05, "RPBE": 284.06, "PBEsol": 284.16}, "shifts": [{"from": "free RuCp2's C bonded to H, 2 C and Ru", "eV": {"r²SCAN": -1.4, "RPBE": -1.51, "PBEsol": -1.32}, "initial-state_part_in_r²SCAN_eV": 1.25, "final-state_part_in_r²SCAN_eV": -2.65}], "in_r²SCAN": {"bader_charge_without_and_with_the_hole_e": [-0.23, -1.27], "species'_gain_of_bader_electrons_with_the_hole": 0.88, "correction_for_the_hole's_images_already_included_eV": 0.0}}, {"line": "C 1s", "atom": "C4", "which_is": "C in C5H5Ru, bonded to H, 2 C and Ru", "atoms_like_it_with_itself": 5, "bond_lengths_ang": {"H": [1.08], "C": [1.42, 1.43], "Ru": [2.3]}, "height_over_the_clean_face's_outermost_heavy_atom_ang": 3.8, "binding_energy_eV": {"r²SCAN": 284.45, "RPBE": 284.44, "PBEsol": 284.52}, "shifts": [{"from": "free RuCp2's C bonded to H, 2 C and Ru", "eV": {"r²SCAN": -1.0, "RPBE": -1.13, "PBEsol": -0.96}, "initial-state_part_in_r²SCAN_eV": 1.07, "final-state_part_in_r²SCAN_eV": -2.07}], "in_r²SCAN": {"bader_charge_without_and_with_the_hole_e": [-0.14, -1.25], "species'_gain_of_bader_electrons_with_the_hole": 0.83, "range_of_the_like_atoms'_initial-state_shifts_from_this_one_eV": [-0.05, 0.02], "correction_for_the_hole's_images_already_included_eV": -0.04}}, {"line": "Mo 3d5/2", "atom": "Mo5", "which_is": "surface Mo bonded to 10 Mo, and to 3 C of the species", "atoms_like_it_with_itself": 1, "bond_lengths_ang": {"Mo": "2.72 to 3.19", "species C": [2.25, 2.54, 2.56]}, "height_over_the_clean_face's_outermost_heavy_atom_ang": 0.1, "binding_energy_eV": {"r²SCAN": 227.78, "RPBE": 227.77, "PBEsol": 227.77}, "shifts": [{"from": "the substrate's own line", "eV": {"r²SCAN": -0.12, "RPBE": -0.13, "PBEsol": -0.12}, "initial-state_part_in_r²SCAN_eV": -0.03, "final-state_part_in_r²SCAN_eV": -0.09}], "in_r²SCAN": {"bader_charge_without_and_with_the_hole_e": [0.27, -0.18], "correction_for_the_hole's_images_already_included_eV": 0.0}}, {"line": "Mo 3d5/2", "atom": "Mo6", "which_is": "surface Mo bonded to 10 Mo, and to 2 C of the species", "atoms_like_it_with_itself": 3, "bond_lengths_ang": {"Mo": "2.70 to 3.25", "species C": [2.39, 2.56]}, "height_over_the_clean_face's_outermost_heavy_atom_ang": 0.1, "binding_energy_eV": {"r²SCAN": 227.83, "RPBE": 227.8, "PBEsol": 227.81}, "shifts": [{"from": "the substrate's own line", "eV": {"r²SCAN": -0.07, "RPBE": -0.09, "PBEsol": -0.09}, "initial-state_part_in_r²SCAN_eV": 0.06, "final-state_part_in_r²SCAN_eV": -0.13}], "in_r²SCAN": {"bader_charge_without_and_with_the_hole_e": [0.18, -0.26], "range_of_the_like_atoms'_initial-state_shifts_from_this_one_eV": [-0.2, 0.01], "correction_for_the_hole's_images_already_included_eV": 0.0}}, {"line": "Mo 3d5/2", "atom": "Mo7", "which_is": "surface Mo bonded to 10 Mo, and to Ru of the species", "atoms_like_it_with_itself": 4, "bond_lengths_ang": {"Mo": "2.71 to 3.23", "species Ru": [2.42]}, "height_over_the_clean_face's_outermost_heavy_atom_ang": 0.1, "binding_energy_eV": {"r²SCAN": 227.8, "RPBE": 227.78, "PBEsol": 227.79}, "shifts": [{"from": "the substrate's own line", "eV": {"r²SCAN": -0.09, "RPBE": -0.11, "PBEsol": -0.11}, "initial-state_part_in_r²SCAN_eV": -0.1, "final-state_part_in_r²SCAN_eV": 0.01}], "in_r²SCAN": {"bader_charge_without_and_with_the_hole_e": [0.12, -0.36], "correction_for_the_hole's_images_already_included_eV": 0.0}}], "agreement_of_the_functionals": {"shifts_whose_sign_they_agree_on": 5, "shifts_whose_sign_they_disagree_on": 0, "other_shifts_within_0.1_eV_of_zero_in_one_or_more": 2, "their_mean_span": "0.12 eV, or 16% of the shifts' mean size"}, "clean_face's_top_atoms'_binding_energies_in_r²SCAN_eV": ["Mo bonded to 10 Mo, 0.0 Å deep: 227.71", "Mo bonded to 14 Mo, 2.1 Å deep: 228.03"], "structure": {"about": "In Å, with z along the outward normal. The atoms with lines are numbered, and the rest of the species and the slab's nearest atoms follow.", "cell_ang": [[10.891, 0.0, 0.0], [-3.63, 10.268, 0.0], [0.0, 0.0, 21.0]], "atoms": ["Ru1 0.00 0.00 0.00", "C2 6.52 0.18 0.18", "C3 4.58 -1.16 0.48", "C4 -0.79 0.86 1.99", "Mo5 4.51 -1.27 -1.76", "Mo6 3.69 1.34 -1.77", "Mo7 0.94 1.34 -1.79", "C 5.33 1.08 0.18", "C 4.15 0.20 0.28", "C 6.01 -1.20 0.31", "H 7.41 0.48 0.73", "H 5.37 1.99 0.76", "H 3.18 0.55 0.62", "H 3.99 -1.94 0.94", "H 6.59 -2.02 0.72", "C 0.63 0.89 2.04", "C 1.09 -0.46 1.98", "C -0.05 -1.31 1.93", "C -1.20 -0.50 1.94", "H 1.25 1.77 2.10", "H 2.12 -0.79 2.03", "H -0.03 -2.39 1.89", "H -2.22 -0.86 1.92", "H -1.43 1.73 2.01", "Mo 6.38 1.30 -1.87", "Mo -0.93 -1.29 -1.80", "Mo 7.24 -1.23 -1.77", "Mo 2.75 3.88 -1.86", "Mo 1.85 2.60 -4.00", "Mo 4.56 2.61 -4.00", "Mo -1.77 1.34 -1.83", "Mo 0.01 0.03 -3.99", "Mo 3.63 -2.54 -4.01", "Mo 1.78 -1.29 -1.83", "Mo 2.74 0.03 -3.97", "Mo 0.01 3.90 -1.85", "Mo 5.46 -3.86 -1.88", "Mo 5.47 0.05 -4.01", "Mo 2.71 -3.82 -1.87", "Mo 5.45 3.90 -1.88", "Mo -0.88 2.60 -3.98", "Mo 6.35 -2.53 -3.98", "Mo 4.54 6.44 -1.87"]}, "run_times": ["the ground state of a slab in VASP, in PBEsol and then RPBE and then r²SCAN (85 atoms): 2,131 s on 16 vCPUs (AMD EPYC).", "a core hole of a slab in VASP, in PBEsol and then RPBE and then r²SCAN, 7 runs (85 atoms): 2,135 to 3,948 s each on 16 vCPUs (AMD EPYC)."]}